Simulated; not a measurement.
{"formula": "AcSbOSe2", "space_group": "P4/nmm", "property": "effective masses", "method": {"name": "r²SCAN+rVV10 without spin–orbit coupling or phonons, as the bare bands' conductivity masses, averaged over each edge's carriers at 300 K", "program": "The DFT code and BoltzTraP2 26.3.1"}, "notes": ["A carrier's mass is the harmonic mean over directions.", "The distance to the next band is the least at one k-point, among the states within 0.1 eV of the edge.", "Spin–orbit coupling on its heavy atoms can change the masses markedly.", "Coordinates of k are in the reciprocal axes of the conventional cell.", "The remaining notes are on the crystal's structure and ground state.", "With spin–orbit coupling a gap in r²SCAN+rVV10 is usually too narrow, so it needn't be nearer the real one than the gap without."], "caution": "Some of these results are doubtful; see the notes after them.", "structure": {"origin_choice": 2, "cell": {"a": 4.153, "c": 14.542}, "sites": [["Ac", "2c", 0.25, 0.25, 0.0905], ["Sb", "2c", 0.25, 0.25, 0.6279], ["O", "2a", 0.75, 0.25, 0], ["Se", "2c", 0.25, 0.25, 0.3911], ["Se", "2c", 0.25, 0.25, 0.8015]], "relaxed_in": "r²SCAN+rVV10", "starting_structure": "a calculated one from the Alexandria database"}, "values": {"electron_mass_mₑ": 0.088, "electron_masses_by_direction_mₑ": {"in the ab plane": 0.059, "along c": 47}, "electron_density_of_states_mass_mₑ": 0.72, "effective_density_of_conduction_states_at_300_K_per_cm3": 1.5e+19, "conduction_bottom_at": "near k = (0.48, 0, 0.01)", "distance_to_the_next_conduction_band_eV": 0.0, "hole_mass_mₑ": 0.056, "hole_masses_by_direction_mₑ": {"in the ab plane": 0.037, "along c": 35}, "hole_density_of_states_mass_mₑ": 0.45, "effective_density_of_valence_states_at_300_K_per_cm3": 7.5e+18, "valence_top_at": "near k = (0.48, 0, 0.01)", "distance_to_the_next_valence_band_eV": 0.0}, "ground_state": {"method": "r²SCAN+rVV10", "program": "dft", "energy_above_hull_meV_per_atom": 0, "magnetic_order": "none"}, "notes_on_the_results": {"notes": ["Spin–orbit coupling may invert these bands, which would make these masses false.", "The interpolation failed our checks on a uniform k-mesh of 196 points, so these masses are from one of 588, with any finer points near the band edges.", "The remaining notes are on the crystal's structure and ground state.", "In r²SCAN+rVV10, a gap as narrow as this crystal's is often half the real one, or less."], "on_the_method": {"known_error": "Spin–orbit coupling takes much of this crystal's gap, so these masses can be far off, which our tests don't cover."}}, "run_times": {"this_property": ["r²SCAN+rVV10 single point with band energies, 3 runs (10 atoms, 128 k-points): from 37 s (bands at 1 k-point) to 49 s (bands at 30 k-points) on 4 vCPUs (Intel Xeon), summing to 2.1 min.", "r²SCAN+rVV10 single point with band energies, 11 runs (10 atoms, 128 k-points): from 15 s (bands at 194 k-points) to 1.8 min (bands at 744 k-points) on 16 vCPUs, summing to 8.4 min.", "BoltzTraP2, band interpolation and Boltzmann transport (10 atoms, 6 bands, 589 irreducible k-points): 13 s on 4 vCPUs (AMD EPYC).", "BoltzTraP2, band interpolation and Boltzmann transport (10 atoms, 6 bands, 1,699 irreducible k-points): 81 s on 32 vCPUs (AMD EPYC).", "Together these used 3.1 vCPU-hours."]}}